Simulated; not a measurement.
{"formula": "TiAl3", "space_group": "I4/mmm", "property": "plasma frequency and Fermi velocity", "method": {"name": "r²SCAN", "program": "The DFT code and BoltzTraP2 26.3.1", "known_error": "In our tests on 28 metals, its plasma frequencies missed the measured ones by 13% in the median and were mostly too high, most of all in the magnets Fe and FeSn, at 1.7 and 2.6 times the measured."}, "notes": ["BoltzTraP2 interpolated the bands from 157 irreducible k-points. The sums over the Fermi surface are at 300 K, without spin–orbit coupling. The plasma frequency is Drude's, unscreened. All electrons are taken to have one mean free path λ, which isn't calculated. Correlations that make electrons heavier are left out.", "The remaining notes are on the crystal's structure and ground state.", "A crystal with this formula and space group has been made, but this one began from another, predicted structure, and needn't have the same arrangement of atoms."], "values": {"plasma_frequency_eV": 3.94, "rms_fermi_velocity_1e5_m_per_s": 5.36, "resistivity_times_mean_free_path_1e-16_ohm_m2": 18.3, "lowest_plasma_frequency_eV": 3.13, "highest_plasma_frequency_eV": 4.29, "resistivity_times_mean_free_path_along_best_axis_1e-16_ohm_m2": 15.4, "resistivity_times_mean_free_path_along_worst_axis_1e-16_ohm_m2": 29.1}, "structure": {"cell": {"a": 3.876, "c": 16.557}, "sites": [["Ti", "4e", 0, 0, 0.1192], ["Al", "4c", 0, 0.5, 0], ["Al", "4d", 0, 0.5, 0.25], ["Al", "4e", 0, 0, 0.375]], "relaxed_in": "r²SCAN", "starting_structure": "a calculated one from the Alexandria database"}, "ground_state": {"method": "r²SCAN", "program": "dft", "energy_above_hull_meV_per_atom": 0, "magnetic_order": "none"}, "notes_on_the_results": {"notes": ["The plasma frequency is 4.29 eV in the ab plane and 3.13 along c, with a root mean square of 3.94.", "The resistivity times λ is 15.4 × 10⁻¹⁶ Ω m² in the ab plane and 29.1 along c, with a harmonic mean of 18.3."]}, "run_times": {"this_property": ["r²SCAN single point with band energies, 2 runs (8 atoms, 400 k-points): 8 s (bands at 65 k-points) and 10 s (bands at 157 k-points) on 4 vCPUs (AMD EPYC).", "r²SCAN single point with band energies (8 atoms, 400 k-points, bands at 320 k-points): 5 s on 16 vCPUs (AMD EPYC).", "BoltzTraP2, band interpolation and Boltzmann transport, 2 runs (8 atoms, 5 bands): 8 s (65 irreducible k-points) and 8 s (157 irreducible k-points) on 4 vCPUs (AMD EPYC).", "Together these used 3.6 vCPU-minutes."]}}